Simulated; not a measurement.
{"formula": "Cs2Rb2BeAs2", "space_group": "R-3m", "property": "electric field gradients and quadrupole couplings", "method": {"name": "r²SCAN+rVV10", "program": "dft", "known_error": "In our tests on 74 crystals, 83 quadrupole couplings of various elements lay typically 10% from the measured ones, and within 25% four times in five, though small ones can be far off."}, "notes": ["The gradients are for atoms at rest. Vzz is the tensor's principal value of largest size. A coupling is the size of eQVzz/h, for the isotope's tabulated quadrupole moment Q (Stone, IAEA, INDC(NDS)-0833, 2021)."], "caution": "The crystal's structure or ground state is in some doubt; see the notes after the results.", "values": {"sites": {"Cs": {"Vzz_1e21_V_per_m2": -0.89, "asymmetry": 0.0, "isotope": "133Cs", "quadrupole_coupling_size_MHz": 0.074, "highest_NQR_line_MHz": 0.016}, "Rb": {"Vzz_1e21_V_per_m2": 5.72, "asymmetry": 0.0, "isotope": "87Rb", "quadrupole_coupling_size_MHz": 18.5, "highest_NQR_line_MHz": 9.23}, "Be": {"Vzz_1e21_V_per_m2": -1.14, "asymmetry": 0.0, "isotope": "9Be", "quadrupole_coupling_size_MHz": 1.46, "highest_NQR_line_MHz": 0.73}, "As": {"Vzz_1e21_V_per_m2": -4.49, "asymmetry": 0.0, "Vzz_axis": "along c (towards a neighbouring Be)", "isotope": "75As", "quadrupole_coupling_size_MHz": 33.7, "highest_NQR_line_MHz": 16.9}}}, "structure": {"cell": {"a": 5.933, "c": 27.562}, "sites": [["Cs", "6c", 0, 0, 0.2074], ["Rb", "6c", 0, 0, 0.3688], ["Be", "3a", 0, 0, 0], ["As", "6c", 0, 0, 0.075]], "relaxed_in": "r²SCAN+rVV10", "starting_structure": "a calculated one from the Open Quantum Materials Database"}, "ground_state": {"method": "r²SCAN+rVV10", "program": "dft", "energy_above_hull_meV_per_atom": 2, "magnetic_order": "none"}, "notes_on_the_results": {"notes": ["By Löwdin's projections, As's p orbital along the axis of Vzz holds 1.31 electrons, and the two across it 1.40 each on average. These counts move charge from anions to cations, so they compare only between sites with like neighbours, and to about 0.03 electron. In our tests an imbalance of under 0.2 electron followed the gradient poorly.", "The remaining notes are on the crystal's structure and ground state.", "At its size, the gap in r²SCAN+rVV10 is typically 20 to 40% too narrow, by our tests, and can be under half the real one."]}, "run_times": {"this_property": ["r²SCAN+rVV10 single point with electric field gradients (7 atoms, 196 k-points): 17 s on 4 vCPUs (Intel Xeon).", "r²SCAN+rVV10 single point (7 atoms, 196 k-points): 19 s on 4 vCPUs (Intel Xeon).", "Together these used 2.4 vCPU-minutes."]}}